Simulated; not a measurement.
{"formula": "Mg14ZnSb", "space_group": "Amm2", "property": "relaxed structure and formation energy", "method": {"name": "r²SCAN", "program": "dft", "known_error": "On alloys and other crystals with few anions or none in our tests, it missed measured formation enthalpies by 0.05 eV per atom and volumes by 1.5% on average. Its competing phases and elements may have used any of our builds. Put on one zero, their energies agreed within 0.13 meV per atom in nine of ten, but about one magnetic run in fifty ended in another state."}, "notes": ["A learned potential took the relaxation's first steps, and DFT finished it. No distortion of lower symmetry was looked for, except any that an order of spins or orbitals brings, so the crystal may be unstable against one.", "The values with spin–orbit coupling rest on a further run, with no atom moved. All the others leave it out.", "The hull is built from a list of measured and predicted phases of these elements, in the same method. Most of those were relaxed by a learned potential and then loosely by DFT, which in a few left the potential's cell as it was.", "The states at the Fermi level are averaged over about 0.1 eV.", "A label such as Mg1 counts that element's sites, in the structure's order.", "The formation energy is relative to hcp Mg, hcp Zn and rhombohedral Sb.", "The relaxed crystal is itself among the listed phases, one from the Materials Project."], "values": {"formation_energy_eV_per_atom": -0.021, "energy_above_hull_meV_per_atom": 75, "cohesive_energy_eV_per_atom": 1.77, "band_gap_eV": 0.0, "states_at_fermi_level_per_eV_per_atom": 0.36, "unenhanced_sommerfeld_coefficient_mJ_per_K2_per_mol_of_atoms": 0.84, "density_g_per_cm3": 2.48, "volume_Å3_per_atom": 22.09, "magnetic_order": "none", "formation_energy_with_spin_orbit_eV_per_atom": -0.021, "band_gap_with_spin_orbit_eV": 0.0, "states_at_fermi_level_with_spin_orbit_per_eV_per_atom": 0.36, "dimensions_of_bonding": 3, "is_polar": true, "nearest_neighbours_Å": {"Mg–Zn": 3.05, "Mg–Sb": 3.08, "Mg–Mg": 3.09}, "neighbours": {"Mg1, Mg2 and Mg5": "12 Mg at 3.11 to 3.22 Å [anticuboctahedron]", "Mg3": "11 Mg at 3.11 to 3.21 Å and 1 Sb at 3.15 Å [anticuboctahedron]", "Mg4": "1 Zn at 3.07 Å and 11 Mg at 3.09 to 3.21 Å [anticuboctahedron]", "Mg6": "2 Zn at 3.07 and 3.23 Å, 8 Mg (4 at 3.09, 2 at 3.14 and 2 at 3.21 Å) and 2 Sb at 3.10 and 3.19 Å [anticuboctahedron]", "Mg7": "1 Zn at 3.05 Å, 1 Sb at 3.08 Å and 10 Mg at 3.09 to 3.29 Å [anticuboctahedron]", "Zn": "10 Mg (4 at 3.05, 4 at 3.07 and 2 at 3.23 Å) and 2 Sb at 3.21 Å [anticuboctahedron]", "Sb": "10 Mg at 3.08 to 3.19 Å and 2 Zn at 3.21 Å [anticuboctahedron]"}, "lowest_mixture_of_other_formulas": [{"formula": "Mg", "share_of_atoms": 0.75}, {"formula": "Mg3Sb2", "space_group": "Ia-3", "share_of_atoms": 0.156, "formation_energy_eV_per_atom": -0.517, "structure_is_from": "the Materials Project"}, {"formula": "MgZn2", "space_group": "P6_3/mmc", "share_of_atoms": 0.094, "formation_energy_eV_per_atom": -0.165, "structure_is_from": "the Materials Project"}], "energy_above_that_mixture_meV_per_atom": 75}, "structure": {"cell": {"a": 10.167, "b": 6.425, "c": 10.82}, "sites": [["Mg", "2a", 0, 0, 0], ["Mg", "2a", 0, 0, 0.4994], ["Mg", "4c", 0.2477, 0, 0.6716], ["Mg", "4c", 0.2535, 0, 0.17], ["Mg", "4d", 0, 0.2496, 0.2521], ["Mg", "4e", 0.5, 0.25, 0.7478], ["Mg", "8f", 0.2588, 0.2439, 0.9218], ["Zn", "2b", 0.5, 0, 0.0064], ["Sb", "2b", 0.5, 0, 0.5023]], "relaxed_in": "r²SCAN", "before_relaxation": {"source": "a calculated one from the Alexandria database", "space_group": "Amm2", "cell": {"a": 10.149, "b": 6.46, "c": 10.98}, "sites": [["Mg", "2a", 0, 0, 0], ["Mg", "2a", 0, 0, 0.4989], ["Mg", "4c", 0.2492, 0, 0.6694], ["Mg", "4c", 0.2558, 0, 0.1672], ["Mg", "4d", 0, 0.2488, 0.2515], ["Mg", "4e", 0.5, 0.2494, 0.7466], ["Mg", "8f", 0.2586, 0.2436, 0.9188], ["Zn", "2b", 0.5, 0, 0.0033], ["Sb", "2b", 0.5, 0, 0.5004]]}}, "notes_on_the_results": {"notes": ["Another structure of this formula, one from the Materials Project in space group P-6m2, lies 8 meV per atom below the crystal. That structure has a formation energy of −0.028 eV per atom and 22.0 Å³ per atom, and is listed with 16 atoms in its primitive cell. On its own mesh of k-points, that structure's gap is zero in r²SCAN.", "The Mg₃Sb₂ in the mixture lies 21 meV per atom below its usual form, which is in space group P-3m1 (COD 1539534).", "No moments survive from a start with parallel spins."]}, "run_times": {"relaxation_and_ground_state": ["The learned potential PET-MAD, first guess at the structure, which DFT may not use (16 atoms): 12 s on 4 vCPUs (AMD EPYC).", "r²SCAN single point, 2 runs (16 atoms): 28 s (108 k-points, light settings) and 35 s (32 k-points, spin-polarised) on 4 vCPUs (Intel Xeon).", "r²SCAN single point, 2 runs (16 atoms): 15 s (108 k-points, spin-polarised, light settings) and 29 s (640 k-points) on 16 vCPUs (Intel Xeon).", "r²SCAN relaxation, 2 runs (16 atoms): 23 s (120 k-points, 5 steps) and 43 s (640 k-points, 4 steps) on 16 vCPUs (Intel Xeon).", "r²SCAN single point with band energies (16 atoms, 120 k-points, bands at 126 k-points): 50 s on 16 vCPUs (Intel Xeon).", "r²SCAN single point with density of states (16 atoms, 75 k-points, 600-point k-mesh for the density of states): 20 s on 16 vCPUs (Intel Xeon).", "r²SCAN+SOC single point with density of states (16 atoms, 75 k-points, 600-point k-mesh for the density of states): 76 s on 16 vCPUs (Intel Xeon).", "Together these used 73 vCPU-minutes."]}}